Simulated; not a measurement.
{"formula": "TlTiWO5F", "space_group": "Ima2", "property": "band gap", "method": {"name": "HSE06, without phonons or spin–orbit coupling, but for the values that name the coupling", "program": "dft"}, "notes": ["HSE06's band edges were sought on its k-mesh, at points where the ground state's bands lie at or near their edges, and where its own levels pointed to a narrower gap. So a place that symmetry doesn't fix is usually taken from those bands, and is only rough.", "The change that spin–orbit coupling makes to the gap is from HSE06 made self-consistent with it.", "In our tests on five halides of Tl or Pb, HSE06's gap with the coupling was 0.4 to 1.0 eV narrower than the measured one.", "Coordinates of k are in the reciprocal axes of the conventional cell."], "values": {"band_gap_eV": 4.33, "gap_type": "indirect", "valence_top_at": "near k = (0.33, 0.54, 0.44)", "conduction_bottom_at": "near k = (0.67, 0, 0)", "least_direct_gap_eV": 4.38, "least_direct_gap_at": "near k = (0.67, 0, 0)", "band_gap_with_spin_orbit_eV": 4.23, "least_direct_gap_with_spin_orbit_eV": 4.31}, "structure": {"cell": {"a": 7.243, "b": 10.176, "c": 7.394}, "sites": [["Tl", "4b", 0.25, 0.1402, 0], ["Ti", "4b", 0.25, 0.7309, 0.358], ["W", "4a", 0, 0, 0.5907], ["O", "4b", 0.25, 0.064, 0.6171], ["O", "8c", 0.0634, 0.6218, 0.3005], ["O", "8c", 0.0658, 0.6269, 0.935], ["F", "4b", 0.25, 0.6815, 0.618]], "relaxed_in": "r²SCAN", "starting_structure": "a calculated one from the Materials Project"}, "ground_state": {"method": "r²SCAN", "program": "dft", "energy_above_hull_meV_per_atom": 22, "band_gap_eV": 3.39, "band_gap_with_spin_orbit_eV": 3.34, "magnetic_order": "none"}, "notes_on_the_results": {"on_the_method": {"known_error": "In our tests on 35 oxides of early transition metals to which it gave over 4 eV, HSE06's gap was always wider than the measured one, mostly an edge of absorption, by 1.0 eV on average."}}, "run_times": {"this_property": ["HSE06 single point with band energies, 2 runs (18 atoms): 24 s (16 k-points, bands at 3 k-points) and 26 s (3×3×3 k-mesh, bands at 9 k-points) on 16 vCPUs.", "HSE06+SOC single point with band energies (18 atoms, 16 k-points, bands at 3 k-points): 4.1 min on 16 vCPUs (Intel Xeon).", "Together these used 78 vCPU-minutes."]}}